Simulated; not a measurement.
{"formula": "Mg3PtAl3Sn2", "space_group": "P-62m", "property": "optical response and colour of a metal", "method": {"name": "r²SCAN", "program": "dft", "known_error": "In our tests on 21 metals, its reflectance near 633 nm missed the measured one by 4 percentage points in the median, but by 19 to 28 in copper, TiN and AuAl₂, and in an earlier test by 38 in VN."}, "notes": ["The spectrum is that of independent particles, without local fields or spin–orbit coupling. The free electrons' damping isn't calculated, but taken as 0.1 eV. The transitions between bands are smeared by 0.1 eV, and their lifetimes, which would smooth peaks and dips, are left out.", "A reflectance is a flat surface's at normal incidence, and the colour is that of its mirror reflection in daylight. They and ε are means over polarisations. The film is free-standing and has that mean ε, and the sunlight is AM1.5G. The sphere is far smaller than the wavelength, and a value for a range is a mean over photon energy. The dip is the lowest clear local minimum from 390 to 750 nm, and its place is only rough.", "The lowest plasmon is taken as the first energy at which ε₁ rises through zero with an ε₂ under 2, or under 5 if that zero is sharp. The strongest peak of energy loss can lie far higher. Over 8 eV ε₁ often grazes zero, so the plasmon can be many eV wide, and another zero could have counted. Its energy hasn't been tested against measurement.", "The remaining notes are on the crystal's structure and ground state.", "r²SCAN puts grey tin, the reference for Sn, about 0.1 eV per atom too far below white tin, the metal (against the real difference in Mehl et al., arXiv:2010.07168). So a metal's formation energy can be about 0.1 eV too high for each Sn atom, as our fit to measured intermetallics also finds, with a wide scatter. That changes its energy above the hull only where elemental Sn is a competing phase."], "structure": {"cell": {"a": 7.142, "c": 4.057}, "sites": [["Mg", "3f", 0.3743, 0, 0], ["Pt", "1a", 0, 0, 0], ["Al", "3g", 0.7721, 0, 0.5], ["Sn", "2d", "1/3", "2/3", 0.5]], "relaxed_in": "r²SCAN", "starting_structure": "a calculated one from the Alexandria database"}, "values": {"unscreened_plasma_energy_of_free_electrons_eV": 4.44, "least_unscreened_plasma_energy_over_polarisations_eV": 3.33, "polarisation_of_plasmon_and_onset": "along c", "lowest_plasmon_eV": 14.99, "interband_onset_eV": null, "reflectance_percent": {"450 nm": 63, "550 nm": 62, "633 nm": 65, "650 nm": 65}, "permittivity_at_633_nm": {"ε1": 8.3, "ε2": 42}, "dip_in_reflectance": {"wavelength_nm": 490, "reflectance_percent": 59}, "interband_ε2": {"0.5 eV": 12, "0.75 eV": 13, "1 eV": 7.5, "1.25 eV": 16, "1.5 eV": 26, "2 eV": 41, "3 eV": 24, "5 eV": 6.0}, "colour_CIELAB": {"L*": 83, "a*": 3, "b*": 0, "C*": 3}, "sunlight_absorbed_by_an_opaque_piece_percent": 40, "daylight_through_a_10_nm_film_percent": 11, "width_of_hyperbolic_range_eV": 0.12, "absorption_of_a_small_sphere_in_water_um2_per_um3": {"400 to 700 nm": 9.1, "700 to 1350 nm": 2.9}, "mean_interband_ε2_from_800_to_2500_nm": 15}, "ground_state": {"method": "r²SCAN", "program": "dft", "energy_above_hull_meV_per_atom": 49, "magnetic_order": "none"}, "notes_on_the_results": {"notes": ["The free electrons' plasma energy is 4.44 eV (3.3 across c and 6.1 along c). The plasmon is given for light polarised along c, where the crystal conducts best. That polarisation's ε₁ first rises through zero at 1.10 eV, but with an ε₂ of 9.4 that is too damped to count as a plasmon. The lowest zero that is sharp, or has little loss, is the plasmon at 14.99 eV.", "Up to 8 eV, the mean ε₂ of the transitions between bands has a local peak of 43 at 1.9 eV. For light polarised along c, the ε₂ of the transitions between bands is already over 1 at 0.3 eV, the lowest energy that is looked at, so no onset is given. A clear window, in which it stays under 1 just above the plasmon, is looked for only where the plasmon lies under 5 eV.", "At 633 nm, by axis, ε is 18 + 52i across c and −12 + 22i along c. Depending on the polarisation, it reflects 65% across c and 67% along c, a contrast of 2 points.", "Between 0.5 and 5 eV, a small sphere of it in water absorbs with its most prominent peak at 1.07 eV, where its cross-section for each volume is 5.0 μm² per μm³ and ε is −3.5 + 9.3i for the polarisation that absorbs most. By 5 eV that cross-section has risen further, to 69. The sphere's plasmon needs ε₁ near −3.5 and a small ε₂.", "From 0.89 eV to 1.01 eV the crystal is hyperbolic: ε₁ is negative for one polarisation and positive for another, and in both larger in size than ε₂. The loss matters least at 0.96 eV, where ε is 16 + 10i across c and −16 + 11i along c. Its lower end is set by the positive ε₁, and just beyond it ε is 13 + 13i across c. Its upper end is set by the negative ε₁, and just beyond it ε is −9.1 + 9.7i along c."]}, "run_times": {"this_property": ["r²SCAN single point with independent-particle optics (9 atoms, 396 k-points, 100 bands, k·p interpolation between the k-points): 96 s on 4 vCPUs (AMD EPYC)."]}}